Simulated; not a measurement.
{"formula": "Mg3Ga", "space_group": "I4/mmm", "property": "orbital make-up of the electronic states", "method": {"name": "r²SCAN, with Löwdin's projections of the states", "program": "our DFT code", "known_error": "In our tests on 61 crystals, our DFT code and VASP agreed within 0.05 eV on a centre and 1 point on a share nine times in ten, but another choice of orbitals often changes a share by 10 to 60% of itself, and typically moves a centre by 0.1 eV, or by 0.3 for an early metal's d and 0.7 for a metal's p."}, "notes": ["Our DFT code projects the states on free atoms' orbitals, made orthogonal by Löwdin's method, and our own script averages over energy, so counts and shares are approximate.", "A shell's centre is the mean energy of the middle 80% of its filled states, over all its element's atoms, and its marks are the means around their 10% and 90% points. Its count includes its share of the bonds, so a formally empty shell has one too.", "Energies are from the Fermi level, and states are counted down to −17 eV. A shell may have gaps between its marks, so its centre is a mean and needn't be a level. Weight in a distant band can pull a mark far out, and the centre too.", "Densities of states are of both spins, and are converged to about 5%, except beside narrow peaks and in dips. Those at the Fermi level are averaged over about 0.1 eV, so beside a steep edge they take in its tail."], "caution": "Some of these results are doubtful; see the notes after them.", "values": {"filled_shells": {"Ga 4s": {"electrons_per_atom": 1.7, "centre_eV": -6.12, "lower_mark_eV": -8.0, "upper_mark_eV": -2.1}, "Ga 4p": {"electrons_per_atom": 3.5, "centre_eV": -2.62, "lower_mark_eV": -5.0, "upper_mark_eV": -0.6}}, "states_at_the_fermi_level_per_eV_per_atom": 0.37, "mean_states_per_eV_per_atom_in_ranges_from_the_fermi_level": {"−1.5 to 0 eV": 0.37, "−0.3 to 0 eV": 0.37, "0 to 0.3 eV": 0.37, "0 to 1.5 eV": 0.37}, "shares_at_the_fermi_level_percent": {"Ga 4p": 38, "Ga 4s": 4, "the rest": 58}, "states_at_the_fermi_level_per_eV_per_atom_of_its_element": {"Ga 4s": 0.054, "Ga 4p": 0.56}}, "structure": {"cell": {"a": 4.319, "c": 8.694}, "sites": [["Mg", "2a", 0, 0, 0], ["Mg", "4d", 0, 0.5, 0.25], ["Ga", "2b", 0, 0, 0.5]], "relaxed_in": "r²SCAN", "starting_structure": "a calculated one from the Alexandria database"}, "ground_state": {"method": "r²SCAN", "program": "our DFT code", "energy_above_hull_meV_per_atom": 62, "magnetic_order": "none"}, "notes_on_the_results": {"notes": ["Within 1.5 eV of the Fermi level the density of states, per eV and atom and averaged over about 0.1 eV, is highest (0.42) at −1.00 eV. Within 1.5 eV of the Fermi level it is lowest (0.33) at the lower end of that range.", "The rest of the states lies in shells that aren't named, such as most elements' outer s, or in no orbital, as between the atoms. At the Fermi level it is so large that the named shells are a poor description. Most metals' empty p shells aren't projected on, so their neighbours' counts and shares take in part of that weight.", "The remaining notes are on the crystal's structure and ground state.", "The crystal's relaxation began in space group Fmmm with 4 atoms in the primitive cell, and ended within 0.03 Å of the higher symmetry of space group I4/mmm.", "Another structure of this formula, one built by analogy with a form of Mg₃In, in space group R-3m, lies 27 meV per atom below the crystal."]}, "run_times": {"this_property": ["Our DFT code, r²SCAN single point with density of states (4 atoms, 9×9×9 k-mesh, 17×17×17 k-mesh for the density of states): 33 s on 4 vCPUs (Intel Xeon)."]}}